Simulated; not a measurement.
{"formula": "NaCl", "space_group": "Fm-3m", "property": "relaxed structure and ground state", "method": {"name": "r²SCAN", "program": "dft", "in_general": "The crystal is relaxed with density functional theory in a plane-wave PAW code, using r²SCAN, a meta-GGA functional, with spin. DFT starts from a learned potential's guess (PET-MAD or PET-OMat) where that lies near the starting structure, and from the starting structure too where the guess goes far. A few collinear magnetic orders are tried wherever a moment survives, and the relaxation keeps the starting symmetry unless such an order lowers it. All this is at 0 K, for perfectly ordered crystals, without zero-point energy, spin–orbit coupling, a Hubbard U or long-range dispersion forces."}, "structure": {"cell": {"a": 5.606}, "sites": [["Na", "4a", 0, 0, 0], ["Cl", "4b", 0.5, 0.5, 0.5]], "relaxed_in": "r²SCAN", "starting_structure": "a measured one from the Crystallography Open Database", "before_relaxation": {"space_group": "Fm-3m", "cell": {"a": 5.639}, "sites": [["Na", "4a", 0, 0, 0], ["Cl", "4b", 0.5, 0.5, 0.5]]}}, "values": {"volume_Å3_per_atom": 22.02, "density_g_per_cm3": 2.2, "formation_energy_eV_per_atom": -2.098, "cohesive_energy_eV_per_atom": 3.28, "band_gap_eV": 5.97, "least_direct_gap_eV": 5.97, "magnetic_order": "none"}, "measured": ["Measured at 295 K: a = 5.639 Å (Jürgens et al., Inorganic Chemistry, 2000; COD 4300180). The relaxed volume is 1.8% smaller."], "notes_on_the_results": {"notes": ["Relaxed NaCl: space group Fm-3m, 2 atoms in the primitive cell, 22.02 Å³ per atom, 2.20 g/cm³", "Neighbours: Na has 6 Cl at 2.80 Å [NaCl₆ octahedron]. Cl has 6 Na at 2.80 Å. The shortest Na–Na distance is 3.96 Å.", "Formation energy: −2.098 eV per atom, from bcc Na (space group Im-3m) and Cl₂ molecules.", "Cohesive energy: 3.28 eV per atom, from free atoms. The elements' own are Na 1.08, Cl 1.30. The calculated values leave out spin–orbit coupling, which lowers the cohesive energy of this crystal by 0.01 eV per atom, to 3.27. That estimate has only the changes in the elements' own cohesive energies.", "Magnetism: no moments survive from a start with parallel spins.", "Band gap (r²SCAN): 5.97 eV, direct, at Γ."]}, "run_times": {"this_calculation": ["r²SCAN single point, 2 runs (2 atoms): 1 s (1,024 k-points) and 2 s (6×6×6 k-mesh, spin-polarised) on 4 vCPUs (Intel Xeon).", "r²SCAN relaxation (2 atoms, 6×6×6 k-mesh, 3 steps): 4 s on 4 vCPUs (Intel Xeon).", "r²SCAN single point with band energies, 2 runs (2 atoms, 6×6×6 k-mesh): 1 s (bands at 68 k-points) and 1 s (bands at 2 k-points) on 4 vCPUs (Intel Xeon).", "Together these used 36 vCPU-seconds."]}}